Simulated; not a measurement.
{"material": "amorphous Si₉₅Zr₅ oxynitride with 95% N", "nominal_atomic_percent": {"N": 54.68, "O": 2.88, "Si": 40.32, "Zr": 2.12}, "how_its_cells_were_made": "The learned potential PET-MAD-S 1.6 cooled 6 melts of about 99 atoms (starting temperature 3600 to 4300 K) at 80 to 94 K/ps, with its pressure corrected to DFT's, to 45% of their starting temperature, and then to 300 K in a few ps. VASP, in r²SCAN+rVV10 without spin, then relaxed each glass's atoms and volume at 0 K. Springs kept the hot anions from pairing. So fast a quench leaves more disorder than a real glass has, and the composition may really crystallise or unmix.", "cells": 6, "density": {"method": "The volume that VASP's r²SCAN+rVV10 gave after the learned potential's quench.", "known_error": "It was 4% from the measured density (root mean square) in 45 oxide glasses and dense films.", "g_per_cm3": 3.19}, "thermal_conductivity": {"method": "Calculated by the harmonic theory of Allen and Feldman, in r²SCAN+rVV10 without spin, by our plane-wave PAW DFT code. That relaxed each cell's atoms again at its volume, to 0.003 eV/Å, and found its force constants by perturbation theory, at 500 eV and Γ. They were interpolated to 4×4×4 wavevectors, with the long-ranged forces of the Born charges. A mode's diffusivity sums its couplings to the others by the heat flux, and we gave that sum's delta function a Gaussian's standard deviation of 1.8 to 1.9 meV, which is four spacings of the lower half of the modes. The modes have Bose–Einstein statistics, and the structure is frozen at every temperature. Anharmonicity, the long free paths of sound waves, any electrons' heat and a film's interfaces are left out.", "known_error": "It usually reads low, and it failed its check on films. For about 55 bulk oxide glasses at room temperature, it gave a median 0.8 of the measured value, and 0.65 to 1.1 for eight in ten. About a quarter of those were measured as diffusivities, which we multiplied by our own heat capacities. For 19 oxide and nitride films the median was 0.8 too, but that range was 0.5 to 1.6, and it predicted the changes between one laboratory's films no better than assuming none. In–Zn and In–Ga–Zn oxides read 0.45 to 0.75, and no oxide of Hf or Zr could be checked. Other temperatures are nearly unchecked, and the cold values can be much lower still, as Si₃N₄'s was at 100 K.", "numerical_tests": "In tests on three to fourteen oxide cells each, other k-points, a higher cutoff or HSE06 moved the value at 300 K by under 2%. Twice the atoms moved Al₂O₃'s by 2%, and SiO₂'s by −1 ± 8%. VASP's force constants, with our own sum, agreed within 3% in two cells.", "cautions": ["Some of these results are doubtful; see the notes after them."], "at_300_k_w_per_m_k": 1.33, "its_standard_error_over_the_cells": 0.03, "by_cell_at_300_k_w_per_m_k": {"1": 1.4, "2": 1.2, "3": 1.34, "4": 1.37, "5": 1.33, "6": 1.33}, "thermal_diffusivity_at_300_k_mm2_per_s": 0.641, "by_temperature_w_per_m_k": {"100 K": 0.461, "150 K": 0.764, "200 K": 1.01, "250 K": 1.19, "300 K": 1.33, "400 K": 1.52, "500 K": 1.63, "600 K": 1.7}, "notes_on_the_results": {"cautions": ["In every cell, halving or doubling the Gaussian changes the value at 100 K by 11 to 19%."]}}, "minimum_thermal_conductivity": {"method": "Cahill and Pohl's formula, for comparison, with the speeds of sound from Voigt's averages of VASP's r²SCAN+rVV10 elastic constants. For those a learned potential proposed how the ions follow a strain.", "known_error": "For about 75 oxides and nitrides, the value at 300 K was a median 1.0 times the measured one, and 0.7 to 1.6 for eight in ten. Such cells' Young's moduli average about a fifth under the measured ones, so the speeds are probably a tenth low.", "longitudinal_and_transverse_speeds_km_per_s": [9.48, 5.45], "at_300_k_w_per_m_k": 1.5, "at_high_temperature_w_per_m_k": 2.3}, "thermodynamics": {"method": "Our harmonic sums over the same r²SCAN+rVV10 modes of our DFT code, at constant volume.", "known_error": "They weren't checked against measurements. They leave out anharmonicity, expansion, the glass transition and the configurational entropy.", "heat_capacity_j_per_g_k": {"100 K": 0.155, "150 K": 0.296, "200 K": 0.43, "250 K": 0.548, "300 K": 0.649, "400 K": 0.8, "500 K": 0.9, "600 K": 0.966}, "vibrational_entropy_at_300_k_j_per_k_and_mole_of_atoms": 10.3, "zero_point_energy_mev_per_atom": 110.0}, "vibrations": {"method": "Our sums over the same harmonic r²SCAN+rVV10 modes and Allen–Feldman diffusivities of our DFT code, with the cells pooled. A participation ratio is 1 where all atoms share a mode's energy equally.", "known_error": "They weren't checked against measurements. In four cells of various glasses, VASP's wavenumbers agreed within about 5 cm⁻¹ (root mean square). So small a cell describes the lowest band poorly, and overstates a localised mode's participation ratio.", "columns": ["per cent of the modes", "their mean diffusivity in mm²/s", "per cent of the conductivity at 300 K", "their mean participation ratio at Γ", "per cent of the infrared intensity at Γ, by the Born charges of every cell"], "by_wavenumber_per_cm": {"0 to 100": [1.1, 2.267, 6.9, 0.06, 0.1], "100 to 200": [7.1, 0.948, 17.9, 0.33, 0.7], "200 to 300": [11.2, 0.787, 21.9, 0.5, 1.2], "300 to 400": [13.2, 0.719, 21.2, 0.49, 2.7], "400 to 500": [12.1, 0.592, 13.9, 0.48, 6.7], "500 to 600": [9.1, 0.495, 7.3, 0.44, 6.7], "600 to 700": [9.0, 0.381, 4.6, 0.38, 8.0], "700 to 800": [9.4, 0.235, 2.3, 0.31, 17.9], "800 to 900": [8.7, 0.234, 1.7, 0.25, 23.7], "900 to 1000": [8.2, 0.238, 1.2, 0.21, 17.7], "1000 to 1100": [6.5, 0.262, 0.8, 0.18, 10.0], "1100 to 1200": [3.6, 0.21, 0.3, 0.11, 3.5], "1200 to 1300": [0.7, 0.029, 0.0, 0.03, 0.7], "1300 to 1400": [0.1, 0.042, 0.0, 0.02, 0.4]}}, "dielectric_response": {"method": "Perturbation theory in r²SCAN+rVV10 by our DFT code, on a shifted 2×2×2 mesh, with the ions' part from the harmonic modes at Γ. One soft mode can dominate that part in a cell, so these are medians over every cell.", "known_error": "These weren't themselves checked against measurements. In 356 oxide cells both constants were a median 2% above those of a method in VASP, whose static constant erred by about 25% against measured oxides. That one was 1.6 to 1.8 times too high for five of nine films with much La or Zr, and only 0.4 to 0.6 of the four highest measured constants, those of Nb₂O₅, SrTa₂O₆, LaLuO₃ and a bismuth borate.", "electronic_dielectric_constant": 4.28, "static_dielectric_constant": 9.26, "mean_born_charges_e": {"N": -2.51, "O": -2.06, "Si": 3.32, "Zr": 4.56}}, "run_times": ["r²SCAN+rVV10 relaxation, perturbation theory with a field and Allen–Feldman sums in our DFT code, 6 runs (99 to 101 atoms): 301 to 393 s each on 16 vCPUs (AMD EPYC)."]}